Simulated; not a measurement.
{"formula": "CuNbO3", "space_group": "P2_1/c", "property": "refractive index and optical absorption", "method": {"name": "r²SCAN by independent particles, moved to HSE06's gap, without excitons, local fields, phonons or spin–orbit coupling", "program": "dft", "known_error": "In our tests on 54 crystals with direct gaps over 1.2 eV, it missed the refractive index measured below the gap by 3% on average, while Abbe numbers were about a quarter too high, and absorption near the edge was often only half the measured."}, "notes": ["The onsets share the error of HSE06's gap. In our tests on nine compounds of Cu with an early transition metal, HSE06 was usually too wide, by 0.3 eV on average, and in two such oxides of Ag it was within 0.25.", "The remaining notes are on the crystal's structure and ground state.", "A real form can lie above another if it is made at high pressure or temperature. DFT can also misrank two forms, as r²SCAN puts rutile above anatase, and hcp Co above bcc.", "r²SCAN binds monovalent Cu in oxides too weakly against divalent Cu and the metal, by about 0.1 eV for each Cu atom in our test against measurement. So it makes Cu₂O unstable against CuO and Cu, though the real one is stable.", "r²SCAN puts Cu's and Ag's filled d levels too high, so such a compound's gap is typically 0.8 to 1.5 eV too narrow, and can close."], "caution": "Some of these results are doubtful; see the notes after them.", "structure": {"cell": {"a": 5.65, "b": 5.115, "c": 7.685, "beta": 95.34}, "sites": [["Cu", "4e", 0.2401, 0.2302, 0.0026], ["Nb", "4e", 0.2584, 0.7321, 0.2815], ["O", "4e", 0.0527, 0.0646, 0.8079], ["O", "4e", 0.2469, 0.6215, 0.0056], ["O", "4e", 0.437, 0.0549, 0.1917]], "relaxed_in": "r²SCAN", "starting_structure": "a calculated one from the Open Quantum Materials Database"}, "values": {"refractive_index_at_long_wavelengths": 2.71, "electronic_permittivity": 7.36, "refractive_index_at_589_nm": 3.3, "refractive_index_at_589_nm_by_polarisation": {"nearly perpendicular to the ab plane": 3.11, "at 10° from a": 3.37, "along b": 3.4}, "birefringence_at_long_wavelengths": 0.157, "birefringence_at_589_nm": 0.287, "abbe_number": null, "onset_of_direct_absorption_at_1_per_μm_eV": 2.15, "onset_above_band_gap_eV": 0.33, "onset_of_direct_absorption_at_10_per_μm_eV": 2.31, "direct_absorption_at_589_nm_per_μm": 0.65, "efficiency_of_an_ideal_solar_cell_0.5_μm_thick_by_direct_absorption_percent": 17.3}, "ground_state": {"method": "r²SCAN", "program": "dft", "energy_above_hull_meV_per_atom": 73, "magnetic_order": "none"}, "notes_on_the_results": {"notes": ["Every transition is moved up by 1.02 eV, which makes the least direct gap 1.99 eV, as in HSE06. The band gap in HSE06 is 1.82 eV, and without phonons nothing is absorbed between the two.", "The transition across r²SCAN's least direct gap, at Γ, is weak: its Kane energy 2|p|²/m is 0.01 eV, as a mean over polarisations. No transition at that point up to 3.0 eV higher has a mean Kane energy of 1 eV.", "Some polarisation reaches 1 per μm at 2.07 eV, and at 2.21 eV all of them do, a spread of 0.14 eV. The first polarisation lies along b and the last nearly perpendicular to the ab plane, 90° apart.", "Up to 9 eV, the mean ε₂, smoothed, has peaks of 8.9 at 3.0 eV and 6.8 at 6.9 eV.", "Light of 589 nm lies above the direct gap, so the index there is the real part of a complex one, which we haven't tested and which can change fast with the wavelength. The mean index rises by 0.3688 from 656 to 486 nm, for an Abbe number of 6.2, which doesn't count, since the crystal absorbs at or near those wavelengths.", "Sunlight (AM1.5G) offers 19.1 mA/cm² above the band gap of 1.82 eV, of which a film 500 nm thick on a mirror, with no reflection at its front, absorbs 12.4 by direct transitions. With only the radiative loss of a perfect absorber with that gap, a film's efficiency would be 17.3%. That is as uncertain as the absorption near the edge.", "The shift exceeds the gap that it corrects, so the strength of the absorption near the edge is uncertain.", "The remaining notes are on the crystal's structure and ground state.", "Another structure of this formula, a measured one (COD 1530352) in space group C2/m, lies 41 meV per atom below the crystal."]}, "run_times": {"this_property": ["HSE06 single point with band energies (20 atoms, 72 k-points, bands at 7 k-points): 52 s on 16 vCPUs (AMD EPYC).", "r²SCAN single point with independent-particle optics, 2 runs (20 atoms, 150 k-points): 14 s (1 k-point for the optics, 45 empty bands) and 8.4 min (72 empty bands) on 16 vCPUs.", "Together these used 2.5 vCPU-hours."]}}